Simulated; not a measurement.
{"material": "amorphous Ge₂₉Sb₇Te₆₄", "family": "selector and phase-change alloys", "design": {"base": "Te", "second": "Ge", "second_percent": 29, "third": "Sb", "third_percent": 7, "fourth": null, "fourth_percent": 0}, "nominal_atomic_percent": {"Ge": 29.0, "Sb": 7.0, "Te": 64.0}, "method": "One cell of this glass, which learned potentials quenched from the melt and DFT then relaxed. One cell's values scatter about the glass's. The melts were cooled under a load, which was chosen to bring six trial glasses near their measured densities. So fast a quench leaves more disorder than a real glass has, and the composition may really crystallise or unmix. VASP then calculated the cells in r²SCAN+rVV10 at one k-point, without spin. A cell counts as relaxed if no force is over 0.15 eV/Å. A learned potential proposes how the ions follow a strain or a field, and directions in which it slides are pinned. That can leave one cell's modulus a fifth too high. The moduli are Voigt's averages, an upper bound. Neighbours are counted within 0.4 Å of the sum of their covalent radii but not across four-membered rings, and their means are over the atoms. The mean bond length averages each kind of bond's median. The formation energy is from the elements' crystals and molecules, whose runs had their own cutoff and k-meshes, with no correction. The electrons' responses are plain r²SCAN's. The spectrum is of independent electrons on a finer mesh, with the empty bands raised by HSE06's shift. Tauc's line is fitted where α is 100,000 to 400,000 per cm. The index is at 1550 nm, from that spectrum alone. The index leaves out the defects' absorption, below the Tauc gap or under 0.25 eV in r²SCAN. A nearly gapless cell's index can be a fifth from the others'.", "check_against_measurements": {"summary": "Against measurements on chalcogenide films and glasses, this method's mean error, and its root-mean-square error in a change, were: density 3% low and 4% (32 cases, and 1 with no value); Young's modulus 14% low and 20% (32 cases); index 7% high and 11% (18 cases); dielectric constant κ 4% high and 24% (8 cases, and 2 with no value); Tauc gap 22% low and 29% (27 cases). Over amorphous materials of all sorts, they were 1% high and 2% for 50 bond lengths, and 1% high and 13% for 53 coordination numbers. Between like materials the Tauc gap did no better than predicting no change. There were too few cases to judge dielectric constant κ. No formation energy or thermal conductivity was compared.", "properties": {"density": {"bar": "met", "least_change_taken_as_resolved": "10%"}, "Young's modulus": {"bar": "missed, with an error in a change of 20%, against a bar of 13% and 44% for predicting no change", "least_change_taken_as_resolved": "22%"}, "refractive index": {"bar": "missed, with an error in a change of 11%, against a bar of 3.5% and 22% for predicting no change", "least_change_taken_as_resolved": "13%"}, "mean bond length": {"bar": "missed, with an error in a change of 2.7% among films, against a bar of 2% and 22% for predicting no change", "least_change_taken_as_resolved": "4%"}, "mean coordination number": {"bar": "missed, with an error in a change of 13% (15% among films), against a bar of 10% and 69% for predicting no change", "least_change_taken_as_resolved": "17%"}}, "failed": {"Tauc gap, between like materials": "an error in a change of 29%, against a bar of 9% and 24% for predicting no change"}}, "atoms_in_the_cell": {"Ge": 29, "Sb": 6, "Te": 63}, "density_g_per_cm3": 5.429, "youngs_modulus_gpa": 18.239, "mean_coordination": 2.673, "mean_bond_length_angstrom": 2.694, "formation_energy_ev_per_atom": 0.044, "refractive_index": 4.356, "tauc_gap_ev": 0.658, "bulk_modulus_gpa": 15.613, "shear_modulus_gpa": 6.986, "electronic_dielectric_constant": 14.558, "hse06_gap_between_levels_at_gamma_ev": 0.805, "failures": [], "structure_from_the_learned_potential": {"cubic_cell_side_angstrom": 14.789, "positions_angstrom": {"Ge": [[0.549, 12.814, 13.22], [4.785, 14.329, 4.612], [6.562, 2.899, 13.316], [11.779, 7.05, 6.583], [1.95, 3.318, 13.846], [6.986, 10.718, 0.459], [6.642, 14.331, 10.102], [5.05, 12.051, 7.164], [9.278, 13.494, 0.758], [8.679, 6.984, 13.512], [8.547, 11.939, 4.539], [13.149, 12.109, 9.384], [5.35, 13.507, 13.422], [2.074, 7.299, 13.911], [5.37, 4.977, 14.428], [12.21, 1.167, 1.653], [13.305, 7.166, 4.615], [5.2, 5.887, 6.914], [5.241, 2.726, 2.456], [6.198, 2.95, 4.685], [12.525, 3.722, 4.57], [9.24, 4.163, 1.294], [3.624, 1.325, 11.345], [3.461, 10.322, 13.877], [1.161, 13.368, 6.459], [10.187, 14.086, 9.28], [12.037, 7.71, 8.955], [13.184, 4.434, 8.962], [13.044, 11.358, 4.823]], "Sb": [[1.749, 9.564, 5.767], [4.612, 8.883, 9.426], [0.445, 3.363, 4.826], [14.174, 0.622, 7.906], [10.628, 10.119, 1.53], [12.979, 6.151, 12.821]], "Te": [[0.274, 5.533, 10.944], [9.631, 7.999, 5.582], [7.537, 5.971, 2.436], [4.089, 1.508, 13.899], [10.984, 5.749, 10.25], [8.061, 12.656, 8.718], [3.561, 0.734, 2.656], [11.226, 10.066, 9.947], [2.757, 10.904, 8.072], [5.428, 7.865, 5.202], [7.156, 0.551, 5.065], [13.546, 9.628, 11.749], [14.019, 9.998, 6.97], [9.116, 4.455, 13.277], [13.887, 13.93, 1.641], [4.126, 13.656, 10.559], [8.198, 9.765, 2.954], [6.672, 13.342, 1.249], [4.15, 3.649, 6.133], [10.786, 7.577, 0.095], [3.722, 4.685, 1.704], [0.778, 3.219, 7.624], [13.333, 11.272, 13.994], [1.027, 12.669, 10.747], [3.453, 5.389, 12.628], [8.494, 8.355, 11.264], [6.592, 1.603, 8.484], [0.029, 0.407, 14.077], [11.875, 5.692, 3.037], [7.666, 14.767, 12.413], [14.382, 0.341, 5.06], [3.26, 6.645, 8.467], [11.548, 13.307, 11.322], [13.273, 9.289, 3.113], [2.574, 12.514, 0.084], [14.647, 7.664, 9.147], [5.145, 3.178, 10.273], [3.488, 14.681, 6.83], [1.154, 2.059, 11.404], [14.741, 6.504, 0.317], [3.382, 8.551, 1.024], [13.718, 3.227, 1.039], [9.335, 11.375, 13.953], [12.463, 2.043, 9.988], [12.89, 3.248, 13.14], [11.312, 4.447, 6.817], [10.599, 12.978, 2.983], [6.401, 7.456, 14.71], [5.692, 10.8, 12.626], [0.921, 6.29, 4.795], [6.463, 9.367, 7.287], [11.747, 13.62, 7.254], [1.893, 9.199, 12.095], [10.481, 0.801, 14.479], [7.384, 2.108, 1.073], [7.518, 5.52, 8.103], [9.666, 1.896, 9.268], [5.048, 11.753, 4.472], [11.034, 1.67, 3.915], [10.406, 10.62, 6.207], [8.254, 4.5, 4.844], [1.252, 11.907, 4.21], [6.487, 6.605, 10.54]]}}, "structure_relaxed_by_dft": {"cubic_cell_side_angstrom": 14.927, "positions_angstrom": {"Ge": [[0.444, 12.927, 13.42], [4.87, 14.487, 4.799], [6.645, 2.822, 13.388], [12.014, 7.245, 6.498], [2.096, 3.482, 14.018], [6.871, 10.86, 0.668], [6.538, 14.447, 10.256], [5.059, 12.23, 7.413], [9.325, 13.57, 0.839], [8.784, 7.065, 13.718], [8.693, 12.085, 4.635], [13.144, 12.266, 9.4], [5.412, 13.651, 13.579], [2.113, 7.386, 14.031], [5.532, 5.022, 14.531], [12.267, 1.122, 1.626], [13.495, 7.224, 4.46], [5.361, 5.947, 6.974], [5.34, 2.702, 2.475], [6.347, 2.984, 4.678], [12.745, 3.76, 4.543], [9.276, 4.183, 1.406], [3.439, 1.307, 11.448], [3.479, 10.448, 13.948], [1.145, 13.428, 6.583], [10.154, 14.23, 9.315], [12.16, 7.814, 8.935], [13.362, 4.557, 8.93], [13.541, 11.491, 4.551]], "Sb": [[1.763, 9.582, 5.941], [4.649, 8.917, 9.544], [0.537, 3.368, 4.768], [14.407, 0.751, 8.054], [10.708, 10.219, 1.606], [13.146, 6.26, 12.873]], "Te": [[0.371, 5.804, 11.038], [9.764, 8.083, 5.607], [7.602, 6.004, 2.606], [4.083, 1.538, 13.984], [11.183, 5.82, 10.296], [7.972, 12.843, 8.762], [3.586, 0.795, 2.892], [11.289, 10.177, 9.925], [2.777, 10.881, 8.268], [5.631, 7.972, 5.341], [7.237, 0.573, 5.127], [13.453, 9.731, 11.91], [14.068, 10.147, 6.872], [9.208, 4.516, 13.56], [14.031, 14.064, 1.704], [4.005, 13.726, 10.774], [8.245, 9.916, 3.03], [6.721, 13.52, 1.282], [4.269, 3.817, 6.019], [10.895, 7.726, 0.143], [3.833, 4.643, 1.637], [0.883, 3.235, 7.591], [13.303, 11.387, 14.146], [0.99, 12.656, 10.966], [3.584, 5.506, 12.747], [8.557, 8.322, 11.404], [6.524, 1.59, 8.635], [0.056, 0.424, 14.285], [12.002, 5.689, 2.967], [7.721, 14.88, 12.531], [14.496, 0.273, 5.243], [3.367, 6.685, 8.472], [11.531, 13.433, 11.368], [13.647, 9.297, 2.904], [2.55, 12.61, 0.07], [14.791, 7.858, 9.193], [4.957, 3.146, 10.308], [3.522, 14.705, 7.029], [1.002, 2.188, 11.651], [0.01, 6.508, 0.273], [3.381, 8.702, 0.989], [13.726, 3.192, 0.857], [9.229, 11.361, 14.245], [12.451, 2.15, 9.833], [12.993, 3.326, 13.085], [11.564, 4.586, 6.778], [10.707, 13.121, 3.001], [6.553, 7.489, 0.071], [5.767, 10.987, 12.778], [0.977, 6.258, 4.593], [6.597, 9.45, 7.472], [11.76, 13.707, 7.347], [1.841, 9.298, 12.224], [10.514, 0.701, 14.599], [7.437, 2.074, 1.032], [7.634, 5.517, 8.203], [9.63, 1.916, 9.19], [5.183, 11.905, 4.717], [11.256, 1.666, 3.985], [10.458, 10.726, 6.351], [8.428, 4.453, 4.943], [1.452, 11.934, 4.299], [6.603, 6.513, 10.673]]}}, "run_times": ["melt and quench on a learned NEP in LAMMPS, and an anneal on PET-MAD-S 1.6, 6 runs (98 to 102 atoms): 860 to 1,334 s each on 4 vCPUs (AMD EPYC, Intel Xeon).", "r²SCAN+rVV10 relaxation in VASP, 5 runs (98 to 102 atoms): 649 to 1,372 s each on 16 vCPUs (AMD EPYC, Intel Xeon).", "r²SCAN response to a field in VASP (98 atoms): 4,376 s on 16 vCPUs (AMD EPYC).", "r²SCAN+rVV10 force constants in VASP (98 atoms): 621 s on 16 vCPUs (Intel Xeon).", "r²SCAN+rVV10 elastic constants in VASP, 5 runs (98 to 102 atoms): 820 to 1,163 s each on 16 vCPUs (AMD EPYC, Intel Xeon).", "HSE06 levels in VASP, 3 runs (98 to 102 atoms): 233 to 368 s each on 16 vCPUs (Intel Xeon).", "r²SCAN optical spectrum in VASP, 3 runs (98 to 102 atoms): 437 to 811 s each on 16 vCPUs (AMD EPYC, Intel Xeon).", "r²SCAN response to a field in VASP, with no result, 2 runs: 121 to 9,859 s each on 16 vCPUs (AMD EPYC)."]}